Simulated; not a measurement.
{"formula": "Y2Rh3Si5", "space_group": "C2/c", "property": "relaxed structure and formation energy", "method": {"name": "r²SCAN", "program": "dft", "known_error": "On alloys and other crystals with few anions or none in our tests, it missed measured formation enthalpies by 0.05 eV per atom and volumes by 1.5% on average. Its competing phases and elements may have used one too. Put on one zero, their energies agreed within 0.13 meV per atom in nine of ten, but about one magnetic run in fifty ended in another state."}, "notes": ["A learned potential took the relaxation's first steps, and DFT finished it. No distortion of lower symmetry was looked for, except any that an order of spins or orbitals brings, so the crystal may be unstable against one.", "The hull is built from a list of measured and predicted phases of these elements, in the same method. Most of those were relaxed by a learned potential and then loosely by DFT, which in a few left the potential's cell as it was.", "In our tests the cohesive energies of 22 transition metals missed by 0.4 eV per atom on average, and a compound carries its elements' errors in proportion.", "The states at the Fermi level are averaged over about 0.1 eV.", "A label such as Rh1 counts that element's sites, in the structure's order.", "The formation energy is relative to hcp Y (ferromagnetic in r²SCAN, unlike the real metal; the moments lower it by about 40 meV per atom), fcc Rh and diamond Si."], "structure": {"cell": {"a": 11.082, "b": 11.755, "c": 5.67, "beta": 118.24}, "sites": [["Y", "8f", 0.2327, 0.1337, 0.2382], ["Rh", "4e", 0, 0.5021, 0.25], ["Rh", "8f", 0.1013, 0.1394, 0.6259], ["Si", "4e", 0, 0.0113, 0.25], ["Si", "4e", 0, 0.2755, 0.25], ["Si", "4e", 0, 0.7115, 0.25], ["Si", "8f", 0.1609, 0.3953, 0.1604]], "relaxed_in": "r²SCAN", "before_relaxation": {"source": "a calculated one from the Materials Project", "space_group": "C2/c", "cell": {"a": 11.081, "b": 11.761, "c": 5.667, "beta": 118.18}, "sites": [["Y", "8f", 0.2326, 0.1336, 0.2384], ["Rh", "4e", 0, 0.5023, 0.25], ["Rh", "8f", 0.1012, 0.1395, 0.6261], ["Si", "4e", 0, 0.0115, 0.25], ["Si", "4e", 0, 0.2757, 0.25], ["Si", "4e", 0, 0.7112, 0.25], ["Si", "8f", 0.161, 0.3953, 0.1605]]}}, "values": {"formation_energy_eV_per_atom": -1.026, "energy_above_hull_meV_per_atom": 0, "cohesive_energy_eV_per_atom": 5.82, "band_gap_eV": 0.0, "states_at_fermi_level_per_eV_per_atom": 0.38, "unenhanced_sommerfeld_coefficient_mJ_per_K2_per_mol_of_atoms": 0.9, "density_g_per_cm3": 6.4, "volume_Å3_per_atom": 16.27, "magnetic_order": "none", "dimensions_of_bonding": 3, "is_polar": false, "nearest_neighbours_Å": {"Rh–Si": 2.36, "Y–Si": 2.98}, "neighbours": {"Y": "10 Si at 2.98 to 3.30 Å and 7 Rh at 3.06 to 3.46 Å", "Rh1": "6 Si at 2.42 to 2.66 Å, 2 Rh at 2.84 Å and 4 Y (2 at 3.31 and 2 at 3.41 Å)", "Rh2": "5 Si at 2.36 to 2.47 Å, 4 Y at 3.06 to 3.28 Å and 1 Rh at 3.16 Å", "Si1": "4 Rh (2 at 2.38 and 2 at 2.41 Å), 3 Si (2 at 2.85 and 1 at 3.11 Å) and 4 Y (2 at 2.98 and 2 at 3.23 Å)", "Si2": "3 Rh (2 at 2.47 and 1 at 2.66 Å), 4 Si (2 at 2.51 and 2 at 2.84 Å) and 4 Y (2 at 3.10 and 2 at 3.19 Å) [1 more Si at 3.11 Å]", "Si3": "3 Rh (2 at 2.36 and 1 at 2.46 Å), 4 Si (2 at 2.50 and 2 at 2.84 Å) and 4 Y (2 at 3.07 and 2 at 3.30 Å)", "Si4": "3 Rh (1 at 2.36, 1 at 2.42 and 1 at 2.47 Å), 2 Si at 2.50 and 2.51 Å and 4 Y at 2.99 to 3.15 Å"}, "shortest_distances_of_other_pairs_Å": {"Y–Y": 3.92}, "lowest_mixture_of_other_formulas": [{"formula": "YRh2Si2", "space_group": "I4/mmm", "share_of_atoms": 0.583, "formation_energy_eV_per_atom": -1.194, "structure_is_from": "the Materials Project"}, {"formula": "Y5Rh4Si14", "space_group": "P2_1/c", "share_of_atoms": 0.383, "formation_energy_eV_per_atom": -0.796, "structure_is_by_analogy": true}, {"formula": "Si", "share_of_atoms": 0.033}], "energy_above_that_mixture_meV_per_atom": -25}, "measured": ["Measured on Rh3Si5Y2 (Ibam): band gap 0 eV (a metal, no gap)."], "notes_on_the_results": {"notes": ["Another structure of this formula, one built by analogy with a form of Dy₂Rh₃Si₅, in space group Ibam, lies 1 meV per atom above the crystal, which counts as a tie, and has nearly the same volume.", "The relaxed crystal is itself among the listed phases, one from the Materials Project, and the Materials Project or the COD lists a sample in its space group.", "No lower state came from starting with parallel or opposed spins."]}, "run_times": {"relaxation_and_ground_state": ["r²SCAN single point (20 atoms, 32 k-points, spin-polarised): 23 s on 4 vCPUs (AMD EPYC).", "r²SCAN single point, 11 runs: from 7 s (20 atoms, 96 k-points, light settings) to 51 s (40 atoms, 72 k-points, spin-polarised, light settings) on 16 vCPUs (AMD EPYC), summing to 4.0 min.", "r²SCAN relaxation (20 atoms, 144 k-points, 6 steps): 26 s on 16 vCPUs (AMD EPYC).", "r²SCAN single point with band energies (20 atoms, 144 k-points, bands at 217 k-points): 20 s on 16 vCPUs (AMD EPYC).", "Together these used 78 vCPU-minutes."]}}